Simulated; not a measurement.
{"formula": "CsHoZnTe3", "space_group": "Cmcm", "property": "an insulator's optical gap, which is its quasiparticle gap less the exciton's binding", "method": {"name": "G₀W₀ with the Wannier–Mott model, starting from the crystal as relaxed in r²SCAN+rVV10", "program": "dft", "as_run": ["Optical gap by G₀W₀, with the Wannier–Mott model in place of the Bethe–Salpeter equation, in the DFT code, from r²SCAN's states on its structure from r²SCAN+rVV10. Spin–orbit coupling, phonons and the ions' screening are left out."], "by_quantity": ["optical gap: G₀W₀ and the Wannier–Mott model, for the lowest exciton, which may be dark or indirect; with the binding by the Wannier–Mott model"], "in_general": "The lowest singlet exciton's binding energy is taken off G₀W₀'s gap from r²SCAN, which copper can make 1 eV too low. Spin–orbit coupling, phonons and the ions' screening are left out. The result missed 45 measured optical gaps above 3 eV by 0.4 eV on average, against HSE06's 0.8. It was 0.3 eV too high in d⁰ and f⁰ oxides under 5 eV, probably partly because our basis is incomplete, and averaged 0.3 too low above 5 eV. The DFT code calculates the quasiparticle levels and solves the equation. Our own scripts extrapolate both in k-points and basis, subtract the binding from the gap, and solve the Wannier–Mott model for an exciton that is too wide.", "caveats": ["No parameter was fitted to measurement, but r²SCAN is G₀W₀'s usual start here because it came nearest to measured gaps in tests, which may have included this crystal.", "Our PAW files hold the 4f electrons of Ho in the core, as those of a trivalent ion, so its 4f moments and levels are left out unless a method treats that shell by name."]}, "notes": ["Optical gap by G₀W₀, with the Wannier–Mott model in place of the Bethe–Salpeter equation, in the DFT code, from r²SCAN's states on its structure from r²SCAN+rVV10. Spin–orbit coupling, phonons and the ions' screening are left out.", "The 4f electrons of Ho are held in the core, so this is the gap between the other bands, and any 4f level inside it is missed. There is no harder PAW file with that core, so every run has the usual one for Ho. Spin–orbit coupling on Te can narrow the gap by tenths of an eV or more where its p or d states form a band edge, above all a degenerate one, and any change that the coupling has been found to make in this crystal's gap by another method is a guide to how much."], "caution": "Some of these results are doubtful; see the notes after them.", "structure": {"cell": {"a": 4.364, "b": 16.744, "c": 11.568}, "sites": [["Cs", "4c", 0, 0.2554, 0.25], ["Ho", "4a", 0, 0, 0], ["Zn", "4c", 0, 0.5402, 0.25], ["Te", "4c", 0, 0.9419, 0.25], ["Te", "8f", 0, 0.3775, 0.5562]], "relaxed_in": "r²SCAN+rVV10", "starting_structure": "a measured one from the Crystallography Open Database"}, "values": {"optical_gap_by_G₀W₀_and_the_Wannier–Mott_model_in_eV": "2.61 (with the binding by the Wannier–Mott model)", "energy_of_the_lowest_direct_exciton_by_G₀W₀_and_the_Wannier–Mott_model_in_eV": 2.61, "excess_of_the_least_direct_gap_over_the_band_gap_by_G₀W₀_before_the_exciton_in_eV": 0, "binding_energy_of_the_exciton_that_the_optical_gap_counts_in_eV": "0.11 (by the Wannier–Mott model)", "band_gap_by_G₀W₀_before_the_exciton_in_eV": 2.72, "is_found_to_have_a_dark_or_weak_lowest_exciton_with_no_bright_line_within_0.4_eV_(counted_as_no_if_its_brightness_isn't_calculated)": false}, "notes_on_the_results": {"notes": ["Band gap by G₀W₀: 2.72 eV, direct, at Γ. Other k-points, in another valley or along a flat band, lie so near an edge in energy that whether the gap is direct is too close to tell. Taken at face value, the conduction band is 0.01 eV higher at the zone-boundary point k = (0, 1, 0) than at Γ. Here k is in the reciprocal axes of the conventional cell.", "The exciton is too wide for the equation's k-meshes, so its binding there isn't settled. The Wannier–Mott model stands in, with r²SCAN's masses and an electronic permittivity of 6.11 by perturbation theory. It gives a binding energy of 0.11 eV. The model is solved variationally, with a hydrogen-like orbit that has its own radius along each axis, since a mean over directions would bind this exciton too weakly. The exciton's brightness isn't calculated.", "Optical gap: 2.61 eV, with a numerical error of about 0.08 eV."], "on_the_method": {"caveats": ["The exciton is too wide for the equation's k-meshes, so its binding there isn't settled. The Wannier–Mott model stands in, with r²SCAN's masses and an electronic permittivity of 6.11 by perturbation theory. It gives a binding energy of 0.11 eV."], "uncertainty_of_the_calculation": {"optical gap": "0.08 eV"}}}, "run_times": {"this_calculation": ["G₀W₀@r²SCAN quasiparticle energies with their ground state, 3 runs (12 atoms): from 42 s (4 k-points, 1,040 bands, 100 eV screening cutoff) to 1.7 min (4 k-points, 1,121 bands, 105 eV screening cutoff) on 4 vCPUs (AMD EPYC), summing to 3.9 min.", "G₀W₀@r²SCAN quasiparticle energies with their ground state, 2 runs (12 atoms): 29 s (20 k-points, 1,040 bands, 100 eV screening cutoff) and 56 s (4 k-points, 2,122 bands, 165 eV screening cutoff) on 16 vCPUs (AMD EPYC).", "G₀W₀@r²SCAN quasiparticle energies with their ground state (12 atoms, 4 k-points, 4,111 bands, 260 eV screening cutoff): 1.8 min on 60 vCPUs (AMD EPYC).", "r²SCAN+rVV10 single point with band energies (12 atoms, 24 k-points, bands at 8 k-points): 14 s on 4 vCPUs (AMD EPYC).", "r²SCAN single point, 2 runs (12 atoms): 16 s (24 k-points) and 21 s (120 k-points) on 4 vCPUs (AMD EPYC).", "r²SCAN single point with band energies, 2 runs (12 atoms): 11 s (24 k-points, bands at 49 k-points) and 12 s (120 k-points, bands at 53 k-points) on 16 vCPUs.", "r²SCAN single point with band energies, 2 runs (12 atoms): 17 s (24 k-points, bands at 8 k-points) and 28 s (120 k-points, bands at 15 k-points) on 4 vCPUs (AMD EPYC).", "r²SCAN DFPT permittivity and Born charges with their ground state (12 atoms, 81 k-points, 576-point k-mesh for the field's response in a reduced basis): 3.5 min on 16 vCPUs (AMD EPYC).", "BSE@r²SCAN singlet and triplet excitons with their ground state and RPA screening, 4 runs (12 atoms, 6 valence and 5 conduction bands, 339 empty bands in the screening, 50 eV screening cutoff): from 56 s (20 k-points) to 6.0 min (81 k-points) on 16 vCPUs (AMD EPYC), summing to 9.4 min.", "Together these used 6.1 vCPU-hours."]}}